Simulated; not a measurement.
{"formula": "Cs2CaEuSb2", "space_group": "P-4m2", "property": "band gap", "method": {"name": "HSE06, without phonons or spin–orbit coupling, but for the values that name the coupling", "program": "our DFT code", "known_error": "In our tests on three rock-salt chalcogenides of divalent europium, HSE06's gap was 1 to 1.5 eV narrower than the measured one, and we have no test on its other compounds."}, "notes": ["Whether the gap is direct is judged in the zone of the magnetic cell, which is twice as large as the crystal's primitive cell and folds its bands.", "With divalent europium this gap depends on the code: VASP's is usually about 0.3 eV narrower than our DFT code's.", "That is with the moments along c, and is only an estimate, since a magnet's band edges may be other states in the two methods.", "The remaining notes are on the crystal's structure and ground state.", "r²SCAN can make the volume of a compound of divalent Eu 5% too small.", "r²SCAN puts europium's filled 4f states too high, so the real gap may be much wider than r²SCAN's.", "r²SCAN+rVV10 can choose the wrong magnetic order, or give one to a crystal that really has none."], "structure": {"cell": {"a": 5.485, "c": 8.763}, "sites": [["Cs", "2g", 0, 0.5, 0.367], ["Ca", "1a", 0, 0, 0], ["Eu", "1b", 0.5, 0.5, 0], ["Sb", "2g", 0, 0.5, 0.8092]], "relaxed_in": "r²SCAN+rVV10", "starting_structure": "a calculated one from the Open Quantum Materials Database"}, "values": {"band_gap_eV": 2.01, "gap_type": "direct", "least_direct_gap_eV": 2.01, "band_gap_with_spin_orbit_eV": 1.72}, "ground_state": {"method": "r²SCAN+rVV10", "program": "our DFT code", "energy_above_hull_meV_per_atom": 2, "band_gap_eV": 0.58, "band_gap_with_spin_orbit_eV": 0.29, "magnetic_order": "antiferromagnetic"}, "notes_on_the_results": {"notes": ["The gap with spin–orbit coupling is HSE06's, less the 0.29 eV that the coupling takes from the gap in r²SCAN+rVV10 on this structure."]}, "run_times": {"this_property": ["Our DFT code, HSE06 single point with band energies (12 atoms, 3×3×3 k-mesh, bands at 6 k-points, spin-polarised): 2.4 min on 16 vCPUs (Intel Xeon)."]}}